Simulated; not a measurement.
{"formula": "BaPd2P4", "space_group": "I4/mmm", "property": "electric field gradients and quadrupole couplings", "method": {"name": "r²SCAN", "program": "dft", "known_error": "In our tests on 74 crystals, 83 quadrupole couplings of various elements lay typically 10% from the measured ones, and within 25% four times in five, though small ones can be far off."}, "notes": ["The gradients are for atoms at rest. Vzz is the tensor's principal value of largest size. A coupling is the size of eQVzz/h, for the isotope's tabulated quadrupole moment Q (Stone, IAEA, INDC(NDS)-0833, 2021)."], "caution": "Some of these results are doubtful; see the notes after them.", "values": {"sites": {"Ba": {"Vzz_1e21_V_per_m2": -6.93, "asymmetry": 0.0, "Vzz_axis": "along c", "isotope": "137Ba", "quadrupole_coupling_size_MHz": 39.6, "highest_NQR_line_MHz": 19.8}, "Pd": {"Vzz_1e21_V_per_m2": null}, "P": {"Vzz_1e21_V_per_m2": 6.36, "asymmetry": 0.6}}}, "structure": {"cell": {"a": 6.846, "c": 5.962}, "sites": [["Ba", "2a", 0, 0, 0], ["Pd", "4d", 0, 0.5, 0.25], ["P", "8j", 0.2733, 0.5, 0]], "relaxed_in": "r²SCAN", "starting_structure": "a calculated one from the Materials Project"}, "ground_state": {"method": "r²SCAN", "program": "dft", "energy_above_hull_meV_per_atom": 19, "magnetic_order": "none"}, "notes_on_the_results": {"notes": ["In 10²¹ V/m², Vzz comes out as −0.04 (asymmetry 0.00) at Pd. That isn't given as a value, since it's what is left of large parts that cancel, on which our codes have disagreed.", "At P, a coarser mesh of k-points may change the gradient by up to a quarter, or by 0.04 × 10²¹ V/m² where it is small."]}, "run_times": {"this_property": ["r²SCAN single point with electric field gradients (7 atoms, 2,916 k-points): 5 s on 16 vCPUs (AMD EPYC).", "r²SCAN single point with electric field gradients (7 atoms, 11×11×11 k-mesh): 22 s on 4 vCPUs (AMD EPYC).", "Together these used 2.8 vCPU-minutes."]}}